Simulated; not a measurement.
{"formula": "Cd2P3I", "space_group": "C2/c", "property": "lattice thermal conductivity", "of": {"temperature_K": 600}, "method": {"name": "the phonons' Boltzmann equation with three-phonon, four-phonon and isotope scattering, and wave-like tunnelling between branches, on forces from r²SCAN", "program": "The DFT code, phono3py 4.13 and FourPhonon 1.3, with our own scripts for the force constants", "known_error": "In our test of r²SCAN near 300 K on 7 crystals with such strongly damped phonons, it was typically a factor of 1.4 from the measured value, and mostly too low."}, "notes": ["The conductivity is a mean over directions, for the perfect lattice as it is at 0 K, whether or not that survives to this temperature.", "The force constants were fitted to the forces in 118 randomly displaced supercells, with Born charges found by perturbation theory with r²SCAN.", "The strongest bonds set the cubic forces' share, which says little of a loosely held atom.", "The carriers' medians are weighted by the heat that each mode carries, and that of the free path needn't be the product of the other two. These medians follow whichever modes still carry the heat, so more scattering can raise them.", "Branches are counted from the lowest at each wavevector.", "The phonons' mesh has 686 wavevectors, and a listed mode's share of the heat is that of all its equivalent wavevectors together. The modes nearest Γ also stand for the longer waves that the mesh misses, so their shares, and those of the lowest frequencies, depend on the mesh. The four-phonon rates are sampled at random, so the lifetime and share of a mode that is scattered mostly that way can be far off.", "Tunnelling between branches is in the conductivity, and is left out of the shares of the heat and of the medians.", "Wavevectors q are in the reciprocal axes of the conventional cell.", "The values leave out spin–orbit coupling.", "The remaining notes are on the crystal's structure and ground state.", "A measured crystal that otherwise matches it is reported with a distortion to a lower symmetry, which the calculated one lacks.", "The gap in r²SCAN is typically 20 to 30% too narrow, by our tests."], "caution": "Some of these results are doubtful; see the notes after them.", "structure": {"cell": {"a": 8.319, "b": 9.355, "c": 7.582, "beta": 99.58}, "sites": [["Cd", "8f", 0.2485, 0.1424, 0.2205], ["P", "4e", 0, 0.305, 0.25], ["P", "8f", 0.1106, 0.4545, 0.4612], ["I", "4e", 0, 0.8788, 0.25]], "relaxed_in": "r²SCAN", "starting_structure": "a calculated one from the Materials Project"}, "values": {"conductivity_W_per_m_K": 1.1, "conductivity_by_axis_W_per_m_K": {"a": 1.1, "b": 0.98, "c": 1.3}, "principal_conductivities_W_per_m_K": [0.97, 0.98, 1.4], "isotopically_pure_conductivity_W_per_m_K": 1.1, "conductivity_in_100_nm_grains_W_per_m_K": 0.83, "conductivity_by_axis_within_one_100_nm_grain_W_per_m_K": {"a": 0.79, "b": 0.77, "c": 0.96}, "frequency_below_which_heat_is_carried_in_100_nm_grains_cm-1": {"50%": 40, "90%": 164}, "percent_of_heat_by_the_lowest_three_branches_in_100_nm_grains": 56, "lattice_thermal_diffusivity_mm2_per_s": 0.67, "isochoric_heat_capacity_MJ_per_m3_K": 1.66, "heat_carriers": {"median_free_path_nm": 21, "median_speed_km_per_s": 1.9, "median_lifetime_ps": 11, "percent_of_heat_capacity_that_carries_half_the_heat": 0.47}, "frequency_below_which_heat_is_carried_cm-1": {"50%": 30, "90%": 144}, "percent_of_heat_by_frequency_cm-1": {"0 to 25": 41, "25 to 50": 28, "50 to 75": 10, "75 to 100": 6, "100 to 125": 2, "125 to 150": 3, "150 to 175": 3, "175 to 200": 1, "200 to 225": 1, "over 225": 4}, "percent_of_heat_by_branch": {"1": 30, "2": 24, "3": 14, "4": 2, "5": 2, "6": 1, "7 to 36": 27}, "modes_that_carry_the_most_heat": [{"branch": 2, "at": "q = (1/7, 1/7, 0)", "equivalent_wavevectors": 4, "frequency_cm-1": 17, "speed_km_per_s": 2.1, "lifetime_ps": 86, "percent_of_heat": 4.9}, {"branch": 3, "at": "q = (0, 0, 1/7)", "equivalent_wavevectors": 2, "frequency_cm-1": 25, "speed_km_per_s": 3.5, "lifetime_ps": 38, "percent_of_heat": 4.2}, {"branch": 2, "at": "q = (0, 0, 1/7)", "equivalent_wavevectors": 2, "frequency_cm-1": 15, "speed_km_per_s": 2.3, "lifetime_ps": 77, "percent_of_heat": 3.7}, {"branch": 1, "at": "q = (1/7, 1/7, −1/7)", "equivalent_wavevectors": 4, "frequency_cm-1": 21, "speed_km_per_s": 2.2, "lifetime_ps": 52, "percent_of_heat": 3.2}, {"branch": 1, "at": "q = (0, 0, 1/7)", "equivalent_wavevectors": 2, "frequency_cm-1": 13, "speed_km_per_s": 2.0, "lifetime_ps": 85, "percent_of_heat": 3.0}, {"branch": 1, "at": "q = (1/7, 1/7, 0)", "equivalent_wavevectors": 4, "frequency_cm-1": 16, "speed_km_per_s": 2.0, "lifetime_ps": 48, "percent_of_heat": 2.5}, {"branch": 1, "at": "q = (1/7, 0, 0)", "equivalent_wavevectors": 2, "frequency_cm-1": 12, "speed_km_per_s": 2.0, "lifetime_ps": 76, "percent_of_heat": 2.5}, {"branch": 3, "at": "q = (0, 1/7, 0)", "equivalent_wavevectors": 2, "frequency_cm-1": 22, "speed_km_per_s": 4.2, "lifetime_ps": 20, "percent_of_heat": 2.3}], "heat_capacity_weighted_anharmonic_linewidth_percent_of_frequency": 5.5, "that_linewidth_without_four_phonon_scattering_percent": 2.3, "cubic_forces_at_classical_thermal_displacements_percent_of_harmonic": 23, "four_phonon_percent_of_heat_carrying_phonons_scattering": 28, "tunnelling_percent_of_conductivity": 12}, "ground_state": {"method": "r²SCAN", "program": "dft", "energy_above_hull_meV_per_atom": 4, "magnetic_order": "none"}, "notes_on_the_results": {"notes": ["The direction of the lowest principal value lies 19° from the normal to b and c.", "The conductivity would be 55% higher without four-phonon scattering, and unchanged in the relaxation-time approximation.", "Our own correction for the longest sound waves, which phono3py's mesh samples poorly, gives 15% of the conductivity.", "The grains' walls are taken to scatter every phonon. The conductivity in grains includes 0.13 W/(m K) of tunnelling, which was calculated again with the walls' scattering added to the modes' widths. The values by axis within one grain include tunnelling.", "Tunnelling isn't calculated again for the mean values without four-phonon scattering and with one isotope of each element, but is held at 0.13 W/(m K).", "By the fitted force constants, the lowest optical mode at Γ is 38 cm⁻¹, with 72% of its kinetic energy on Cd and 27% on I; and the lowest mode of the waves that double the cell, at q = (0, 0, 1/2), is 36 cm⁻¹, with 67% of its kinetic energy on Cd and 28% on I. Under 40 cm⁻¹ the fit can be off by tens of cm⁻¹, and can hide a weak instability. A mode can be low because its atoms are heavy, so these shares needn't show which atom is held most loosely.", "At 600 K its phonons are strongly damped. Heat then also shifts their frequencies, which is left out, and can change the value by a third or more.", "A separate calculation of its harmonic spectrum, by frozen waves, found no imaginary mode at its own wavevectors."]}, "run_times": {"this_property": ["Drawing of randomly displaced supercells: 1 s on 4 vCPUs (AMD EPYC).", "r²SCAN single point, 108 runs: from 8 s (36 atoms, 9 k-points) to 26 s (60 atoms, 12 k-points) on 16 vCPUs (AMD EPYC), summing to 27 min.", "r²SCAN single point, 14 runs: from 23 s (48 atoms, 4 k-points) to 29 s (36 atoms, 2×2×2 k-mesh) on 4 vCPUs (AMD EPYC), summing to 6.0 min.", "r²SCAN DFPT permittivity and Born charges with their ground state (12 atoms, 60 k-points, further k-points of its own for the field's response): 39 s on 16 vCPUs (AMD EPYC).", "phono3py and FourPhonon, phonon Boltzmann transport with three-phonon scattering and randomly sampled four-phonon processes, after a fit of force constants to given forces (12 atoms, 686 three-phonon q-points): 6.6 min on 16 vCPUs (AMD EPYC).", "Together these used 9.4 vCPU-hours."]}}